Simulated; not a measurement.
{"formula": "CoRh2Ir", "space_group": "I-4m2", "property": "band gap", "method": {"name": "HSE06, without phonons or spin–orbit coupling", "program": "dft", "known_error": "In our tests HSE06 closed several narrow gaps, of up to 0.3 eV, and an optical one of 0.75 eV. A zero can also be false where the real crystal has a lower symmetry."}, "notes": ["The remaining notes are on the crystal's structure and ground state.", "r²SCAN puts the magnetic metals Cr, Fe and Co too low in energy beside many of their compounds, so one that has been made can seem unstable, most of all where that element is among its competing phases.", "r²SCAN can give a metal moments that are too large, or that the real one lacks, and can choose the wrong order."], "values": {"band_gap_eV": 0.0}, "structure": {"cell": {"a": 3.792, "c": 7.413}, "sites": [["Co", "2a", 0, 0, 0], ["Rh", "2b", 0, 0, 0.5], ["Rh", "2c", 0, 0.5, 0.25], ["Ir", "2d", 0, 0.5, 0.75]], "relaxed_in": "r²SCAN", "starting_structure": "a calculated one from the Alexandria database"}, "ground_state": {"method": "r²SCAN", "program": "dft", "energy_above_hull_meV_per_atom": 28, "band_gap_eV": 0.0, "band_gap_with_spin_orbit_eV": 0.0, "magnetic_order": "ferromagnetic"}, "notes_on_the_results": {"notes": ["Neither spin has a gap at the Fermi level in HSE06."]}, "run_times": {"this_property": ["HSE06 single point with band energies (4 atoms, 245 k-points, bands at 11 k-points, spin-polarised): 40 s on 16 vCPUs (Intel Xeon).", "HSE06 single point (4 atoms, 245 k-points, spin-polarised): 18 s on 16 vCPUs (Intel Xeon).", "Together these used 15 vCPU-minutes."]}}